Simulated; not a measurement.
{"formula": "SrZr4(AsO4)6", "space_group": "R-3", "property": "point defect", "of": {"defect": "Nb on Zr's site", "site": ["Zr", "6c", 0, 0, 0.3561]}, "method": {"name": "HSE06 supercell at one k-point, with the atoms held where r²SCAN left them after a search in PBEsol, and corrected for its size", "program": "VASP 6.6.1, with our DFT code for the band gap and the permittivities, and pydefect 0.10.1 for the correction"}, "notes": ["VASP then ran HSE06 on five of the defect's structures and on the perfect cell, with the atoms held. Those are the states that were stable in r²SCAN or might become so, with any other spin that lay lowest in PBEsol but that neither of the two could hold, and the hybrid hasn't tested any other charge. The valence-band top is the perfect cell's highest level, moved by r²SCAN's step from its k-point to the true top, and the gap of 6.4 eV is HSE06's by our DFT code.", "Where Nb has a partly filled d or f shell, its levels are less sure, since its structures and spins come from semilocal functionals, and a hybrid too can misplace such a shell.", "Each charge's spin was chosen at a k-point that splits degenerate levels, and in PBEsol unless another came close there, so a higher one may be the true one. Only the nearest neighbours are listed, so longer bonds may be left out.", "The remaining notes are on the crystal's structure and ground state.", "The gap in r²SCAN is typically 20 to 30% too narrow, by our tests."], "caution": "Some of these results are doubtful; see the notes after them.", "values": {"host_band_gap_eV": 6.4, "stable_charges": [1, -1, -3], "transition_levels": [{"charges": "+1/-1", "above_valence_band_eV": 4.05, "below_conduction_band_eV": 2.35}, {"charges": "-1/-3", "above_valence_band_eV": 4.91, "below_conduction_band_eV": 1.5}]}, "structure": {"cell": {"a": 8.992, "c": 24.056}, "sites": [["Sr", "3a", 0, 0, 0], ["Zr", "6c", 0, 0, 0.1469], ["Zr", "6c", 0, 0, 0.3561], ["As", "18f", 0.0073, 0.287, 0.7477], ["O", "18f", 0.0131, 0.1811, 0.0862], ["O", "18f", 0.0019, 0.8111, 0.192], ["O", "18f", 0.0727, 0.2191, 0.4016], ["O", "18f", 0.0805, 0.216, 0.696]], "relaxed_in": "r²SCAN", "starting_structure": "a calculated one from the Materials Project"}, "ground_state": {"method": "r²SCAN", "program": "our DFT code", "energy_above_hull_meV_per_atom": 0, "magnetic_order": "none"}, "notes_on_the_results": {"notes": ["Charges from +1 to −3 were calculated, in a supercell of 105 atoms whose images lie 9.6 Å apart. There, at one mean-value k-point, away from Γ, VASP relaxed 20 defect structures with PBEsol, and then, with r²SCAN, the best at each charge that the defect held. A relaxation stops, often at its first step in the second functional, once it is predicted to gain under 4 meV more in the first or 8 meV in the second, and that gain is counted. One that runs out of steps may have up to 50 meV left. The size correction (after Kumagai and Oba) uses a static permittivity of 9.4 to 12.5 by axis. Of two sites it is on the one that is lowest at a charge of +1, by 0.22 eV in PBEsol. Its other charges were started only there, and on another site its levels may differ.", "As the Fermi level rises through the gap, the defect's charge goes from +1 to −1, then −3. (+1/−1) lies 4.05 eV above the valence-band top and 2.35 eV below the conduction-band bottom. It takes more than one electron at once (negative U), and there the charge 0 lies 0.12 eV higher. (−1/−3) lies 4.91 eV above the valence-band top and 1.50 eV below the conduction-band bottom. It takes more than one electron at once (negative U), and there the charge −2 lies 0.65 eV higher.", "Counting from the valence-band top, the study from r²SCAN's energies, in the same gap, has (+1/−1) at 3.95 eV; (−1/−3) at 4.73 eV.", "At a charge of +1, it has 6 O at 1.97 to 2.03 Å, where Zr had 6 O at 2.05 to 2.11 Å. At a charge of −1, it has 6 O at 1.79 to 2.13 Å, where Zr had 6 O at 2.05 to 2.11 Å, and lies 0.3 Å off the site, and 2 O atoms have moved 0.6 to 0.9 Å off their sites. At a charge of −3, it has 6 O at 1.74 to 2.30 Å, where Zr had 6 O at 2.05 to 2.11 Å, and lies 0.6 Å off the site, and 2 O atoms have moved 1.3 to 1.4 Å off their sites.", "HSE06 often makes so wide a gap too narrow, by a few tenths of an eV or, in the widest, by over 2 eV, so levels may lie further from one edge or both than is given, and one just inside the true gap may be missed."], "on_the_method": {"known_error": "Twenty donors' levels were 0.13 eV from measured ones on average, but the eight deeper than 0.1 eV were 0.3 off and the worst 1.2."}}, "run_times": {"this_property": ["Our DFT code, r²SCAN single point (35 atoms, 16 k-points): 10 s on 4 vCPUs (AMD EPYC).", "Our DFT code, HSE06 single point with band energies (35 atoms, 16 k-points, bands at 2 k-points): 2.6 min on 16 vCPUs (AMD EPYC).", "Our DFT code, r²SCAN single point with band energies (35 atoms, 50 k-points, bands at 4 k-points): 12 s on 16 vCPUs (AMD EPYC).", "Our DFT code, r²SCAN DFPT Γ-point phonons, permittivity and Born charges with their ground state (35 atoms, 16 k-points, further k-points of its own for the field's response): 83 s on 16 vCPUs (AMD EPYC).", "pydefect, finite-size charge corrections, 25 runs: 2 to 4 s each on 4 vCPUs, summing to 67 s.", "Its runs, timed or not, include those on the perfect crystal, and the semilocal search for the defect's structures."]}}